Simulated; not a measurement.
{"formula": "RuO(SO4)", "space_group": "C2/c", "property": "a calculation that gave no result", "of": {"calculation": "magnetocrystalline anisotropy", "settings": {"functional": "r2SCAN", "self-consistent": false}}, "method": {"name": "magnetocrystalline anisotropy, for the crystal as relaxed in r²SCAN", "program": "dft"}, "notes": ["The remaining notes are on the crystal's structure and ground state.", "r²SCAN can choose the wrong magnetic order, or give one to a crystal that really has none."], "caution": "The crystal's structure or ground state is in some doubt; see the notes after the results.", "structure": {"cell": {"a": 7.299, "b": 7.083, "c": 7.156, "beta": 119.5}, "sites": [["Ru", "4a", 0, 0, 0], ["S", "4e", 0, 0.3949, 0.25], ["O", "4e", 0, 0.9433, 0.25], ["O", "8f", 0.0139, 0.2803, 0.4292], ["O", "8f", 0.1807, 0.4734, 0.8326]], "relaxed_in": "r²SCAN", "starting_structure": "a calculated one from the Alexandria database"}, "ground_state": {"method": "r²SCAN", "program": "dft", "energy_above_hull_meV_per_atom": 9, "magnetic_order": "antiferromagnetic"}, "notes_on_the_results": {"notes": ["The anisotropy is not settled, since second variation couldn't be solved, and self-consistent runs alone aren't made for an order of so low a symmetry. The finest k-mesh has 48 points, with a smearing of 0.05 eV.", "The remaining notes are on the crystal's structure and ground state.", "The crystal lies 9 meV per atom above another structure of this formula, one from our own calculations in space group C2/c too but with its atoms arranged differently.", "Without a U, the gap in r²SCAN of a compound with moments on an open d shell can be several times too narrow.", "The ground state leaves out spin–orbit coupling, which is strong on Ru, and can change or remove the moments, and with them the order and any gap."]}, "run_times": {"this_calculation": ["r²SCAN single point with force-theorem magnetic anisotropy, stopped by an error (28 atoms, 48 k-points, spin-polarised): 41 s on 16 vCPUs (AMD EPYC).", "r²SCAN single point (28 atoms, 48 k-points, spin-polarised): 25 s on 16 vCPUs (AMD EPYC).", "pymatgen, Ewald sums of magnetic dipoles: 1 s on 4 vCPUs (Intel Xeon).", "Together these used 18 vCPU-minutes."]}}